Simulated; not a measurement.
{"formula": "Y", "space_group": "P6_3/mmc", "property": "sound speeds, the Debye temperature, and rough estimates of the thermal conductivity", "method": {"name": "Christoffel's equation for sound, starting from the crystal as relaxed in LAK", "program": "VASP 6.6.1", "run_in": "LAK", "by_quantity": ["Debye temperature, longitudinal speed of sound, transverse speed of sound: LAK, from the elastic constants"], "in_general": "The elastic constants, from strained cells in the ground state's own method, give the speeds and the Debye temperature. Cahill's model gives the conductivity of a glass, and Slack's formula a rough one for the crystal, with no scattering calculated and the anharmonicity guessed from Poisson's ratio. In our test on 51 measured crystals, with r²SCAN's elastic constants, Slack's was typically off by a factor of 2.6, either way. The ground state's own program gives the stresses. Our own scripts fit the elastic constants to them, and apply the published formulas."}, "structure": {"cell": {"a": 3.689, "c": 5.976}, "sites": [["Y", "2c", "1/3", "2/3", 0.25]], "relaxed_in": "LAK", "starting_structure": "a measured one from the Crystallography Open Database"}, "values": {"longitudinal_sound_speed_of_a_polycrystal_in_km/s": 4.42, "shear_sound_speed_of_a_polycrystal_in_km/s": 2.64, "Debye_mean_of_the_sound_speeds_in_km/s": 2.92, "highest_sound_speed_in_any_direction_in_km/s": 4.8, "lowest_sound_speed_in_any_direction_in_km/s": 2.5, "acoustic_impedance_of_a_polycrystal_in_MRayl": 18.5, "Debye_temperature_from_the_elastic_constants_in_K": 265, "least_lattice_thermal_conductivity_at_300_K_by_Cahill's_model_in_W/(m_K)": 0.48, "lattice_thermal_conductivity_at_300_K_by_Slack's_formula_in_W/(m_K)": null}, "notes_on_the_results": {"notes": ["Sound, from the elastic constants by VASP's LAK: in a polycrystal 4.42 km/s lengthwise and 2.64 in shear, from a bulk modulus of 42.9 GPa, a shear modulus of 29.3 GPa and a density of 4.19 g/cm³. Its acoustic impedance is 18.5 MRayl.", "The three waves' speeds in km/s are 4.46, 2.57 and 2.50 along a; 4.80, 2.57 and 2.57 along c. Over all directions they range from 2.50 to 4.80.", "Debye temperature: 265 K, from a mean speed of 2.92 km/s, which is over the single crystal's directions and weights the slowest waves most.", "Cahill's model gives 0.48 W/(m K) at 300 K for the conductivity that its lattice would have as a glass, which is roughly the least that it could have.", "In LAK it is a metal, whose electrons carry and scatter heat, so Slack's estimate is left out."]}, "run_times": {"this_calculation": ["The learned potential PET-OMat, finite-difference Hessian to precondition DFT's relaxation, 5 runs (2 atoms): 1 to 11 s each on 4 vCPUs (AMD EPYC), summing to 24 s.", "VASP, LAK relaxation in a fixed cell for the elastic constants, 3 runs (2 atoms, 6,776 k-points, spin-polarised, 1 step): 4.1 to 5.7 min each on 16 vCPUs, summing to 14 min.", "VASP, LAK relaxation in a fixed cell for the elastic constants, 2 runs (2 atoms, 6,776 k-points, spin-polarised, 3 steps): 33 to 37 min each on 32 vCPUs (AMD EPYC).", "Together these used 41 vCPU-hours."]}}